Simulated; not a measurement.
{"formula": "GeSi2As3", "space_group": "C2/m", "property": "band gap", "method": {"name": "HSE06, without phonons or spin–orbit coupling, but for the values that name the coupling", "program": "dft", "known_error": "In our tests on 150 semiconductors to which it gave 1 to 4 eV, HSE06 missed the measured gap by 0.3 eV on average, and was up to about 1 eV too narrow in ionic ones."}, "notes": ["HSE06's band edges were sought on its k-mesh, at points where the ground state's bands lie at or near their edges, and where its own levels pointed to a narrower gap. So a place that symmetry doesn't fix is usually taken from those bands, and is only rough.", "Coordinates of k are in the reciprocal axes of the conventional cell."], "values": {"band_gap_eV": 1.25, "gap_type": "indirect", "valence_top_at": "zone-boundary point k = (1, 0, −0.5)", "conduction_bottom_at": "near k = (0.93, 0.45, −0.46)", "least_direct_gap_eV": 1.54, "least_direct_gap_at": "zone-boundary point k = (1, 0, −0.5)", "band_gap_with_spin_orbit_eV": 1.24}, "structure": {"cell": {"a": 16.132, "b": 3.707, "c": 9.63, "beta": 105.05}, "sites": [["Ge", "4i", 0.0682, 0, 0.0923], ["Si", "4i", 0.262, 0, 0.7066], ["Si", "4i", 0.3683, 0, 0.582], ["As", "4i", 0.0388, 0, 0.3325], ["As", "4i", 0.3344, 0, 0.3269], ["As", "4i", 0.3426, 0, 0.9507]], "relaxed_in": "r²SCAN+rVV10", "starting_structure": "a calculated one from the Open Quantum Materials Database"}, "ground_state": {"method": "r²SCAN+rVV10", "program": "dft", "energy_above_hull_meV_per_atom": 0, "band_gap_eV": 0.9, "magnetic_order": "none"}, "notes_on_the_results": {"notes": ["The gap with spin–orbit coupling is HSE06's, less the 0.01 eV that the coupling takes from the gap in r²SCAN on this structure."]}, "run_times": {"this_property": ["HSE06 single point with band energies (12 atoms, 60 k-points, bands at 6 k-points): 39 s on 16 vCPUs (AMD EPYC).", "r²SCAN single point, 2 runs (12 atoms): 7 s (36 k-points) and 13 s (144 k-points) on 4 vCPUs (AMD EPYC).", "r²SCAN single point with band energies (12 atoms, 36 k-points, bands at 90 k-points): 5 s on 16 vCPUs (AMD EPYC).", "r²SCAN single point with band energies, 2 runs (12 atoms, 36 k-points): 13 s (bands at 32 k-points) and 16 s (bands at 45 k-points) on 4 vCPUs (AMD EPYC).", "r²SCAN+SOC single point with band energies (12 atoms, 36 k-points, with a search for the band edges over many further k-points): 8 s on 16 vCPUs (AMD EPYC).", "Together these used 17 vCPU-minutes.", "Of these, the runs added for a study of the band edges with spin–orbit coupling (methods run: r²SCAN, r²SCAN+SOC) used 6.7 vCPU-minutes.", "A calculation may also rest on runs that weren't added for it."]}}